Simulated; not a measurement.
{"formula": "Ga4As3N", "space_group": "P-43m", "property": "lattice thermal conductivity", "of": {"temperature_K": 600}, "method": {"name": "the phonons' Boltzmann equation with three-phonon, four-phonon and isotope scattering but none by electrons, and wave-like tunnelling between branches, on forces from r²SCAN", "program": "The DFT code, phono3py 4.13 and FourPhonon 1.3, with our own scripts for the force constants", "known_error": "In our test of r²SCAN near 300 K on 44 crystals that are bonded in three dimensions, it lay typically 13% above single crystals' measured values and 50% above polycrystals', and one in ten was off by a factor of 2. None of those was a metal or a magnet, or held hydrogen."}, "notes": ["The conductivity is the ordered model's. Scattering by disorder is left out, so the disordered alloy's may be several times lower, above all where it mixes unlike masses.", "The conductivity is a mean over directions, for the perfect lattice as it is at 0 K, whether or not that survives to this temperature.", "The force constants were fitted to the forces in 78 randomly displaced supercells, without the long-range forces of Born charges, which need a gap.", "In r²SCAN the crystal has no gap, or one of under 0.1 eV. Heat that electrons carry, which is most of a good metal's, is left out, and so is their scattering of phonons. In our test, InAs, InSb and black phosphorus, whose calculated gaps are under 0.1 eV, came within 13% of their measured conductivities. Cu, TiC and θ-TaN came within 15% of the lattice's part in published calculations that have that scattering, but W was 4 times as high. Al was about 2 to 3.5 times as high as published even without it. TiN, HfN, TaC and NbC, which were checked for their high values, were 4 to 9 times as high as published lattice parts.", "The strongest bonds set the cubic forces' share, which says little of a loosely held atom.", "The carriers' medians are weighted by the heat that each mode carries, and that of the free path needn't be the product of the other two. These medians follow whichever modes still carry the heat, so more scattering can raise them.", "Branches are counted from the lowest at each wavevector.", "The phonons' mesh has 1,331 wavevectors, and a listed mode's share of the heat is that of all its equivalent wavevectors together. The modes nearest Γ also stand for the longer waves that the mesh misses, so their shares, and those of the lowest frequencies, depend on the mesh. The four-phonon rates are sampled at random, so the lifetime and share of a mode that is scattered mostly that way can be far off.", "Tunnelling between branches is in the conductivity, and is left out of the shares of the heat and of the medians. Tunnelling isn't calculated again for any figure in grains, with one isotope or without four-phonon scattering.", "The grains' walls are taken to scatter every phonon.", "The heat capacity and the diffusivity too are the vibrations' alone.", "The supercells' electrons are smeared by 0.2 eV, which weakens any anomaly that comes from the Fermi surface.", "Wavevectors q are in the reciprocal axes of the conventional cell."], "caution": "The crystal's structure or ground state is in some doubt; see the notes after the results.", "values": {"conductivity_W_per_m_K": 9.5, "isotopically_pure_conductivity_W_per_m_K": 9.5, "conductivity_in_100_nm_grains_W_per_m_K": 5.4, "lattice_thermal_diffusivity_mm2_per_s": 4.6, "isochoric_heat_capacity_MJ_per_m3_K": 2.08, "heat_carriers": {"median_free_path_nm": 66, "median_speed_km_per_s": 2.5, "median_lifetime_ps": 25, "percent_of_heat_capacity_that_carries_half_the_heat": 1.1}, "frequency_below_which_heat_is_carried_cm-1": {"50%": 55, "90%": 116}, "percent_of_heat_by_frequency_cm-1": {"0 to 20": 5, "20 to 40": 25, "40 to 60": 24, "60 to 80": 20, "80 to 100": 11, "100 to 120": 7, "120 to 140": 2, "140 to 160": 1, "160 to 180": 1, "over 180": 5}, "percent_of_heat_by_branch": {"1": 27, "2": 25, "3": 26, "4": 1, "5": 2, "6": 3, "7 to 24": 16}, "modes_that_carry_the_most_heat": [{"branch": 3, "at": "q = (1/11, 0, 0)", "equivalent_wavevectors": 6, "frequency_cm-1": 28, "speed_km_per_s": 4.9, "lifetime_ps": 110, "percent_of_heat": 6.2}, {"branch": 3, "at": "q = (1/11, 1/11, 0)", "equivalent_wavevectors": 12, "frequency_cm-1": 43, "speed_km_per_s": 5.1, "lifetime_ps": 49, "percent_of_heat": 5.2}, {"branch": 1, "at": "q = (1/11, 1/11, 0)", "equivalent_wavevectors": 12, "frequency_cm-1": 20, "speed_km_per_s": 2.5, "lifetime_ps": 150, "percent_of_heat": 3.8}, {"branch": 3, "at": "q = (2/11, 1/11, 0)", "equivalent_wavevectors": 24, "frequency_cm-1": 64, "speed_km_per_s": 4.6, "lifetime_ps": 25, "percent_of_heat": 3.5}, {"branch": 1, "at": "q = (2/11, 1/11, 0)", "equivalent_wavevectors": 24, "frequency_cm-1": 34, "speed_km_per_s": 2.9, "lifetime_ps": 63, "percent_of_heat": 3.4}, {"branch": 1, "at": "q = (2/11, 1/11, 1/11)", "equivalent_wavevectors": 24, "frequency_cm-1": 38, "speed_km_per_s": 2.8, "lifetime_ps": 60, "percent_of_heat": 2.9}, {"branch": 1, "at": "q = (1/11, 0, 0)", "equivalent_wavevectors": 6, "frequency_cm-1": 19, "speed_km_per_s": 3.2, "lifetime_ps": 95, "percent_of_heat": 2.4}, {"branch": 2, "at": "q = (1/11, 0, 0)", "equivalent_wavevectors": 6, "frequency_cm-1": 19, "speed_km_per_s": 3.2, "lifetime_ps": 95, "percent_of_heat": 2.4}], "heat_capacity_weighted_anharmonic_linewidth_percent_of_frequency": 1.7, "cubic_forces_at_classical_thermal_displacements_percent_of_harmonic": 23, "four_phonon_percent_of_heat_carrying_phonons_scattering": 17, "tunnelling_percent_of_conductivity": 2}, "structure": {"cell": {"a": 5.374}, "sites": [["Ga", "4e", 0.2226, 0.2226, 0.2226], ["As", "3c", 0, 0.5, 0.5], ["N", "1a", 0, 0, 0]], "relaxed_in": "r²SCAN", "starting_structure": "an ordered model of a disordered alloy, made by putting other elements into a structure from the Materials Project or the Crystallography Open Database and relaxing it with the learned potential PET-OMat"}, "ground_state": {"method": "r²SCAN", "program": "dft", "energy_above_hull_meV_per_atom": 221, "magnetic_order": "none"}, "notes_on_the_results": {"notes": ["The conductivity would be 22% higher without four-phonon scattering, and 1% lower in the relaxation-time approximation.", "Our own correction for the longest sound waves, which phono3py's mesh samples poorly, gives 10% of the conductivity.", "A separate calculation of its harmonic spectrum, by frozen waves, found no imaginary mode at its own wavevectors.", "The remaining notes are on the crystal's structure and ground state.", "The ground state's bands, in r²SCAN, touch or overlap only slightly, and that functional can close a real gap."]}, "run_times": {"this_property": ["Drawing of randomly displaced supercells: 1 s on 4 vCPUs (Intel Xeon).", "r²SCAN single point, 82 runs: from 14 s (24 atoms, 40 k-points) to 55 s (40 atoms, 60 k-points) on 16 vCPUs (AMD EPYC), summing to 33 min.", "phono3py and FourPhonon, phonon Boltzmann transport with three-phonon scattering and randomly sampled four-phonon processes, after a fit of force constants to given forces (8 atoms, 1,331 three-phonon q-points): 60 s on 16 vCPUs (AMD EPYC).", "Together these used 9.1 vCPU-hours."]}}